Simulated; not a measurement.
{"step": "SiH3N(CH3)2* → SiH2N(CH3)2* + H*", "face": "tetragonal MoSi₂(112)", "about": "Part of a network of reactions for the thermal atomic layer deposition of MoSi2 on itself. The slab was cut from the crystal at rev-vdW-DF2's lattice (a = 3.215, c = 7.867 Å), and is 8.3 Å thick, with its lowest 57% of atoms held and Si outermost. In rev-vdW-DF2 it had the lowest surface energy of 19 endings of 9 low-index faces that aren't polar, each in its smallest cell, at chemical potentials midway between those of the film's equilibria with its two neighbouring solids. In rev-vdW-DF2's tests of this slab with Cl, CO and an adatom, a finer k-mesh than the energies' moved an energy of adsorption by up to 0.02 eV (1.8%), a wider cell (where the site was the same) by 0.03 eV (2.3%), and more held layers by 0.09 eV (7.4%), where the percentages are of those energies' mean size. Its outer atoms shift off their symmetric places, in patterns that lie within 0.02 eV a cell of one another. The film is taken to be this form of the crystal, though it may grow in another, or be amorphous.", "method": "Plane-wave PAW DFT in our DFT code. rev-vdW-DF2 made the structures and vibrations, from starts that learned potentials proposed, and r²SCAN+rVV10, optB88-vdW and RPBE are single points on those structures. optB88-vdW is close kin to rev-vdW-DF2, so their agreement shows little, and RPBE has no dispersion, so it binds large fragments too weakly. A star marks what is adsorbed. Each fragment is alone in its cell on a clean face, where a film that grows is crowded and rough. Energies are electronic, with no zero-point energy unless they say so. The slab is Mo24Si60, with its lowest 48 atoms held, in a cell of 1.24 nm² by 25 Å, with a dipole correction. Its k-mesh is 2×2 shifted for structures and 3×3 for energies, which are extrapolated from a Gaussian smearing of 0.2 eV. Each energy had a search for lower electronic states. rev-vdW-DF2's also tested for a magnet, and the other methods have spin only where it found one. Wavenumbers are with the slab held still, so by the reduced mass the stretch of a bond to one of its atoms is too low, by up to about half where that atom is much the lighter. Reactants and products are each at their lowest found, and apart, from runs that aren't among those timed here. For a metal complex that any cycle doses, a whole silane, H2, O2, O3 and N2O, that is only among the forms in which it lands from the gas. Free molecules and solids were relaxed in rev-vdW-DF2 too, in cells and meshes of their own, and each method has one cutoff for them and the slab. Atoms count as bonded within 1.22 times the sum of their covalent radii plus 0.1 Å, and hollows of different stacking aren't told apart.", "search": "The learned potential PET-MAD began 18 scans and 40 guesses with the bonds half made, and refined the lowest, which it also tried at 24 other places. Another learned potential climbed from 32 copies of the lowest tops. DFT tried 3 of the lowest paths, and a lower one may exist. Moves between sites and conformers are taken to be faster than the step. One calculator jumped between all these structures, which is the likely cause of any warning on its trajectory's energy.", "known_errors": ["Against 15 barriers of small molecules on Ru, Rh, Ir and NiAl, derived from measurements (three are those of functionals that match molecular beams, one of them RPBE), the mean absolute error was 0.41 eV (46% of the mean size) in rev-vdW-DF2, 0.50 (55%) in r²SCAN+rVV10, 0.35 (39%) in optB88-vdW and 0.16 (18%) in RPBE. On average rev-vdW-DF2 put the 7 from the gas 0.56 eV (77%) too low, the 5 splittings on the surface 0.29 eV (31%) too low and the 3 recombinations 0.28 eV (22%) too high. In rev-vdW-DF2, 29 differences between them of over 0.2 eV (0.87 on average) were 58% off, and 86% had the right sign. So rev-vdW-DF2 missed our pass mark (0.2 eV and 25%, with differences under 50% off and 85% right in sign). RPBE met it. Trends between faces are barely tested. No measured case had a halogen, a precursor or a large ligand, or was on Mo or a silicide.", "A random 162 steps were searched again on PET-MAD alone, about three times as hard and from another seed. In rev-vdW-DF2 its top was over 0.1 eV lower (about 14% of a typical barrier) in 24, and that much higher in 11. Only 10 of the lower ones were converged saddles that lead to the products, and those were at most 0.5 eV lower.", "As a test of the program alone, VASP made r²SCAN+rVV10 single points on the same structures for 1099 steps of smaller fragments without spin. Its barriers differed from our DFT code's by a mean 0.004 eV (0.6% of their mean size), and by at most 0.03."], "outcome": "The top is a saddle that was converged on DFT's forces, with a negative curvature along its mode. DFT relaxations from its two sides gave the structures before and after it. Those could stop at 0.05 eV/Å, so either may be a shelf and no true minimum.", "top_above_the_reactants_eV": {"rev-vdW-DF2": 0.41, "r²SCAN+rVV10": 0.48, "optB88-vdW": 0.47, "RPBE": 0.45, "range": "0.07 eV, 15% of their mean size (0.07 eV without RPBE)"}, "top_above_the_free_molecule_eV": {"rev-vdW-DF2": -0.87, "r²SCAN+rVV10": -0.9, "optB88-vdW": -0.84, "RPBE": 0.22, "range": "1.12 eV, 158% of their mean size (0.06 eV without RPBE)", "signs": "differ, but only by RPBE's"}, "reaction_energy_eV": {"rev-vdW-DF2": -0.98, "r²SCAN+rVV10": -1.13, "optB88-vdW": -0.9, "RPBE": -0.94, "range": "0.23 eV, 23% of their mean size (0.23 eV without RPBE)", "signs": "agree"}, "rates": {"about": "By transition-state theory, at kT/h over the highest in free energy of the top and the two sides, with no tunnelling, diffusion or count of equivalent paths. Where two fragments meet, a constant is per site, and is to be multiplied by both coverages. The adsorbate's atoms vibrate harmonically on a rigid slab, with imaginary modes and those under 50 cm⁻¹ raised to that, which understates the entropy of what is loosely bound.", "°C": [200, 300, 400], "forward": {"rev-vdW-DF2_zero_point_change_to_the_top_eV": -0.08, "rev-vdW-DF2_prefactor_over_the_top_at_300_°C_per_s": "4.1e+11", "log10_rate_constant_per_s": {"rev-vdW-DF2": [8.1, 8.7, 9.2], "r²SCAN+rVV10": [7.4, 8.1, 8.6], "optB88-vdW": [7.5, 8.2, 8.7], "RPBE": [7.7, 8.4, 8.9], "range": [0.7, 0.6, 0.6], "range_without_RPBE": [0.7, 0.6, 0.6]}}, "backward": {"rev-vdW-DF2_zero_point_change_to_the_top_eV": -0.05, "rev-vdW-DF2_prefactor_over_the_top_at_300_°C_per_s": "2.2e+12", "log10_rate_constant_per_s": {"rev-vdW-DF2": [-1.9, 0.6, 2.4], "r²SCAN+rVV10": [-4.2, -1.3, 0.7], "optB88-vdW": [-1.7, 0.8, 2.5], "RPBE": [-1.8, 0.7, 2.4], "range": [2.5, 2.1, 1.8], "range_without_RPBE": [2.5, 2.1, 1.8]}}, "from_the_gas": {"about": "Of an ideal gas that is trapped at every collision, and then either leaves or takes this step, on 15 sites a nm².", "collisions_per_site_and_s_at_10_Pa": [9300.0, 8500.0, 7800.0], "log10_chance_per_collision": {"rev-vdW-DF2": [0.0, 0.0, -0.2], "r²SCAN+rVV10": [0.0, 0.0, -0.1], "optB88-vdW": [0.0, 0.0, -0.3], "RPBE": [-8.8, -8.3, -8.0], "range": [8.8, 8.3, 7.9], "range_without_RPBE": [0.0, 0.0, 0.2]}}}, "in_rev-vdW-DF2": {"apart": {"SiH3N(CH3)2*": "N to 1 Si", "SiH2N(CH3)2*": "N to 1 Si; Si to 1 Mo and 2 Si", "H*": "H to 1 Si"}, "along_the_path": {"before": {"eV_against_the_top_on_the_structures_mesh": -0.43, "parting_Si10–H13_Å": 1.48, "bonded": "N to 1 Si"}, "top": {"eV_against_the_top_on_the_structures_mesh": 0.0, "parting_Si10–H13_Å": 1.68, "bonded": "N to 1 Si; Si to 2 Si"}, "after": {"eV_against_the_top_on_the_structures_mesh": -0.2, "parting_Si10–H13_Å": 2.67, "bonded": "N to 1 Si; Si to 2 Si; H to 1 Si"}}, "at_the_top": {"bonds_to_the_slab_Å": {"N5–Si(s)": [1.93], "Si10–Si(s)": [2.54, 2.88]}, "own_bonds_Å": {"C1–N5": 1.49, "N5–C6": 1.49, "N5–Si10": 2.0, "Si10–H11": 1.51, "Si10–H12": 1.52, "Si10–H13": 1.68}, "bader_charge_e": -0.49, "bader_charges_e": {"C1": 0.28, "N5": -1.46, "C6": 0.28, "Si10": 2.07}, "work_function_eV": {"clean": 4.58, "with_it": 4.12}, "largest_move_of_a_slab_atom_Å": 0.41, "wavenumbers_cm-1": "84 103 135 187 200 225 228 273 297 316 386 442 466 662 765 830 853 878 930 1003 1020 1078 1104 1143 1198 1383 1409 1421 1429 1440 1445 1932 2050 2923 2933 2993 3001 3036 3037", "structure_Å": "C1 0.00 0.00 2.69; H2 0.75 -0.81 2.71; H3 -0.91 -0.37 2.19; H4 -0.24 0.30 3.72; N5 0.54 1.17 1.94; C6 1.82 1.59 2.57; H7 2.58 0.80 2.47; H8 2.20 2.50 2.07; H9 1.65 1.80 3.63; Si10 -0.77 2.67 1.93; H11 -0.56 3.18 3.33; H12 -1.91 1.67 2.09; H13 0.38 3.64 1.19; Si(s) 0.77 0.79 0.07; Si(s) -1.73 1.50 -0.53; Si(s) -2.20 3.87 0.21"}}, "notes": ["SiH3N(CH3)2* is taken as it lands from the gas, with no full bond from its Si to the slab. A form with one may be much lower, and may be the one in which it lands on another face."], "doubts": ["Some of these results are doubtful; see the notes after them."], "notes_on_the_results": {"doubts": ["On a rigid slab the saddle has no imaginary mode, so its lowest one is left out of the rates."]}, "run_times": ["a search for a fragment's poses with the learned potential PET-MAD (97 atoms): 1,043 s on 16 vCPUs (AMD EPYC).", "a search for a step's saddles with the learned potential PET-MAD (97 atoms): 1,905 s on 16 vCPUs (AMD EPYC).", "rev-vdW-DF2 search for a saddle and its ends in our DFT code, with the learned potential PET-MAD choosing the steps, 2 runs (97 atoms): 581 to 789 s each on 16 vCPUs (AMD EPYC, Intel Xeon).", "rev-vdW-DF2 relaxation of a slab in our DFT code (84 atoms): 23 s on 16 vCPUs (AMD EPYC).", "rev-vdW-DF2 single point on a slab in our DFT code, with a search for lower electronic states, 3 runs (84 to 97 atoms): 16 to 292 s each on 16 vCPUs (AMD EPYC).", "r²SCAN+rVV10 single point on a slab in our DFT code, with a search for lower electronic states, 2 runs (84 to 97 atoms): 92 to 172 s each on 16 vCPUs (AMD EPYC).", "optB88-vdW single point on a slab in our DFT code, with a search for lower electronic states, 2 runs (84 to 97 atoms): 29 to 88 s each on 16 vCPUs (AMD EPYC).", "RPBE single point on a slab in our DFT code, with a search for lower electronic states, 2 runs (84 to 97 atoms): 41 to 46 s each on 16 vCPUs (AMD EPYC).", "searches for saddles and their ends with a learned potential, and not DFT (97 atoms): 18 s on one shared H100.", "rev-vdW-DF2 force constants of an adsorbate by finite differences in our DFT code, 3 runs (97 atoms): 448 to 1,039 s each on 16 vCPUs (AMD EPYC)."]}